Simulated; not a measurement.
{"formula": "MgTiO3", "space_group": "P-1", "property": "effective masses", "method": {"name": "r²SCAN without spin–orbit coupling or phonons, as the bare bands' conductivity masses, averaged over each edge's carriers at 300 K", "program": "The DFT code and BoltzTraP2 26.3.1"}, "notes": ["A carrier's mass is the harmonic mean over directions.", "The distance to the next band is the least at one k-point, among the states within 0.1 eV of the edge.", "Coordinates of k are in the reciprocal axes of the conventional cell.", "The remaining notes are on the crystal's structure and ground state.", "In a wide-gap oxide of Ti, V, Nb, Ta, Mo or W, the gap in r²SCAN is typically 0 to 15% below the measured edge of absorption, by our tests."], "caution": "Some of these results are doubtful; see the notes after them.", "values": {"electron_mass_mₑ": 3.8, "electron_masses_by_direction_mₑ": {"at 7° from b": 2.4, "normal to the bc plane": 4.7, "at 15° from the normal to the ab plane": 5.8}, "electron_density_of_states_mass_mₑ": 5.2, "effective_density_of_conduction_states_at_300_K_per_cm3": 3e+20, "conduction_bottom_at": "near k = (0.22, 0.19, 0.24)", "distance_to_the_next_conduction_band_eV": 0.55, "hole_mass_mₑ": 3.3, "hole_masses_by_direction_mₑ": {"at 10° from b": 2.1, "at 14° from [10−1]": 3.4, "at 14° from [1−11]": 7.4}, "hole_density_of_states_mass_mₑ": 3.7, "effective_density_of_valence_states_at_300_K_per_cm3": 1.8e+20, "valence_top_at": "Γ", "distance_to_the_next_valence_band_eV": 0.07}, "structure": {"cell": {"a": 5.421, "b": 5.466, "c": 5.714, "alpha": 64.89, "beta": 70.92, "gamma": 71.89}, "sites": [["Mg", "2i", 0.0772, 0.451, 0.2457], ["Ti", "2i", 0.4127, 0.7496, 0.5756], ["O", "2i", 0.1643, 0.6852, 0.8716], ["O", "2i", 0.267, 0.5415, 0.4539], ["O", "2i", 0.3466, 0.1049, 0.3417]], "relaxed_in": "r²SCAN", "starting_structure": "a calculated one from the Alexandria database"}, "ground_state": {"method": "r²SCAN", "program": "dft", "energy_above_hull_meV_per_atom": 134, "magnetic_order": "none"}, "notes_on_the_results": {"notes": ["The remaining notes are on the crystal's structure and ground state.", "The crystal lies 134 meV per atom above another structure of this formula, a measured one (COD 9003758) in space group R-3."], "on_the_method": {"known_error": "We have no test on bands as narrow as its electrons' and holes', whose masses depend strongly on the functional, and whose real carriers often hop as small polarons."}}, "run_times": {"this_property": ["r²SCAN single point with band energies, 4 runs (10 atoms, 80 k-points): from 9 s (bands at 320 k-points) to 12 s (bands at 293 k-points) on 16 vCPUs (AMD EPYC), summing to 40 s.", "r²SCAN single point with band energies (10 atoms, 80 k-points, bands at 1 k-point): 9 s on 4 vCPUs (AMD EPYC).", "BoltzTraP2, band interpolation and Boltzmann transport (10 atoms, 6 bands, 450 irreducible k-points): 11 s on 4 vCPUs (AMD EPYC).", "Together these used 12 vCPU-minutes."]}}